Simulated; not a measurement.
{"formula": "Ag3Au2In2", "space_group": "C2/m", "property": "orbital make-up of the electronic states", "method": {"name": "r²SCAN, with Löwdin's projections of the states", "program": "our DFT code", "known_error": "In our tests on 61 crystals, our DFT code and VASP agreed within 0.05 eV on a centre and 1 point on a share nine times in ten, but another choice of orbitals often changes a share by 10 to 60% of itself, and typically moves a centre by 0.1 eV, or by 0.3 for an early metal's d and 0.7 for a metal's p."}, "notes": ["Our DFT code projects the states on free atoms' orbitals, made orthogonal by Löwdin's method, and our own script averages over energy, so counts and shares are approximate.", "A shell's centre is the mean energy of the middle 80% of its filled states, over all its element's atoms, and its marks are the means around their 10% and 90% points. Its count includes its share of the bonds, so a formally empty shell has one too.", "Energies are from the Fermi level, and states are counted down to −12 eV, or −17 for In 5s and In 5p. A shell may have gaps between its marks, so its centre is a mean and needn't be a level. Weight in a distant band can pull a mark far out, and the centre too.", "Densities of states are of both spins, and are converged to about 5%, except beside narrow peaks and in dips. Those at the Fermi level are averaged over about 0.1 eV, so beside a steep edge they take in its tail.", "The rest of the states lies in shells that aren't named, such as most elements' outer s, or in no orbital, as between the atoms. Most metals' empty p shells aren't projected on, so their neighbours' counts and shares take in part of that weight.", "These states are calculated without spin–orbit coupling, which would split Au 5d and In 5p."], "structure": {"cell": {"a": 9.595, "b": 4.024, "c": 6.859, "beta": 96.82}, "sites": [["Ag", "2a", 0, 0, 0], ["Ag", "4i", 0.2907, 0, 0.8703], ["Au", "4i", 0.4164, 0, 0.2854], ["In", "4i", 0.1337, 0, 0.4057]], "relaxed_in": "r²SCAN", "starting_structure": "a calculated one from the Alexandria database"}, "values": {"filled_shells": {"Ag 4d": {"electrons_per_atom": 9.8, "centre_eV": -4.9, "lower_mark_eV": -6.2, "upper_mark_eV": -3.6}, "Au 5d": {"electrons_per_atom": 9.7, "centre_eV": -4.76, "lower_mark_eV": -6.1, "upper_mark_eV": -3.4}, "In 5s": {"electrons_per_atom": 1.3, "centre_eV": -5.76, "lower_mark_eV": -9.2, "upper_mark_eV": -1.0}, "In 5p": {"electrons_per_atom": 2.3, "centre_eV": -3.95, "lower_mark_eV": -7.7, "upper_mark_eV": -0.6}}, "states_at_the_fermi_level_per_eV_per_atom": 0.27, "mean_states_per_eV_per_atom_in_ranges_from_the_fermi_level": {"−1.5 to 0 eV": 0.29, "−0.3 to 0 eV": 0.3, "0 to 0.3 eV": 0.25, "0 to 1.5 eV": 0.28}, "shares_at_the_fermi_level_percent": {"In 5p": 40, "In 5s": 12, "Au 5d": 8, "Ag 4d": 7, "the rest": 34}, "states_at_the_fermi_level_per_eV_per_atom_of_its_element": {"Ag 4d": 0.044, "Au 5d": 0.073, "In 5s": 0.12, "In 5p": 0.38}}, "ground_state": {"method": "r²SCAN", "program": "our DFT code", "energy_above_hull_meV_per_atom": 72, "magnetic_order": "none"}, "notes_on_the_results": {"notes": ["Within 1.5 eV of the Fermi level the density of states, per eV and atom and averaged over about 0.1 eV, is highest (0.35) at +1.45 eV. Within 1.5 eV of the Fermi level it is lowest (0.21) at +0.45 eV."]}, "run_times": {"this_property": ["Our DFT code, r²SCAN single point with density of states (7 atoms, 500 k-points, 3,240-point k-mesh for the density of states): 35 s on 16 vCPUs (AMD EPYC)."]}}